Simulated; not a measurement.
{"formula": "HfSiO4", "space_group": "I4_1/amd", "property": "a dopant's or impurity's charge states, levels and formation energy", "of": {"defect": "Ga on Si's site"}, "series": ["Guests on Si's site in HfSiO4 (I4_1/amd)", "Ga on Si's site in different crystals"], "results": {"r²SCAN": {"method": {"name": "r²SCAN supercell at one k-point, searched from several starting structures in PBEsol, with more supplied afterwards, corrected for its size, and set against HSE06's band edges, with the energies of the states that are stable or nearly so from a larger supercell of 252 atoms", "program": "VASP 6.6.1 for the supercells and the alignment of the band edges, and our DFT code for the host's permittivities, gap in HSE06 and competing phases, with our own scripts for the search, the relaxations and the size correction", "known_error": "As it's run here, 23 levels of single acceptors were 0.20 eV from measured ones on average, or 48% of their mean depth, and mostly too deep. It gave no value for 1 more, which may be the harder ones. The tests of the method as it's run here weren't blind: the calculation, and our rules for which values count, were refined after results on those cases had been seen, though nothing was fitted to them. With earlier builds and no larger supercell, a blind test missed our pass mark on 15 acceptors, whose depths were 0.20 eV from measured ones on average (75% of the mean depth), and mostly too large. Localised holes have come out as much as 0.8 eV too deep, which for Zn in Ga₂O₃ was 108% of the measured depth. Formation energies were checked only for 8 interstitial 3d metals in Si, and were 0.43 eV (16%) from measured ones on average, and mostly too low.", "formation_energies": "They are VASP's, all raised by 0.01 eV, which is our DFT code's difference from it on single points at a charge of −1, each with its own elements. That is because VASP's PAW files here are lighter."}, "values": {"host_band_gap_in_HSE06_eV": 7.25, "stable_charges": [3, 0, -1, -3], "further_charges_may_be_stable": true, "transition_levels": [{"charges": "+3/0", "above_valence_band_eV": null, "below_conduction_band_eV": null}, {"charges": "0/-1", "rests_on": "the carrier's orbital in the distorted cell without it, which avoids self-interaction", "above_valence_band_eV": 1.2, "below_conduction_band_eV": 6.05, "kind": "hole localised at the defect"}, {"charges": "-1/-3", "above_valence_band_eV": 6.95, "below_conduction_band_eV": 0.29}], "formation_energy_with_fermi_level_at_valence_band_top_eV": {"+3": 0.28, "+2": 1.26, "0": 2.56, "-1": 3.75, "-3": 17.66}, "formation_energy_with_fermi_level_in_mid_gap_eV": 0.13, "growth_for_these_energies": {"favours_the_defect": "most", "chemical_potentials_from_elements_at_0_K_eV": {"Ga": -3.57, "Si": -7.1}, "in_equilibrium_with": ["O₂ gas at 1000 K and 1 bar", "solid Ga₂O₃ from the Materials Project", "solid HfO₂ from the Materials Project"]}, "unpaired_electrons": {"+3": 2, "0": 1, "-1": 0, "-3": 0}, "capture_of_a_carrier": {"charge_before": 0, "captures": "electron", "zero_phonon_line_eV": 6.05, "relaxation_energy_eV": 1.23, "mean_phonon_energy_meV": 54, "huang_rhys_factor": 22.8, "classical_barrier_to_nonradiative_capture_eV": 4.7, "emission_peak_if_radiative_eV": 4.82, "emission_width_at_300_K_eV": 0.69}}, "bader_charges": {"method": "Bader's partition of r²SCAN's density in our DFT code, on VASP's structures and spins, in units of e. They are usually much smaller than formal charges.", "by_the_cell's_charge": {"+3": {"guest": 1.93, "atom_that_it_replaces": 3.32, "nearest_neighbours": [{"element": "O", "count": 4, "mean_charge": -1.4, "in_the_perfect_crystal": -1.53}]}, "−1": {"guest": 1.97, "atom_that_it_replaces": 3.32, "nearest_neighbours": [{"element": "O", "count": 4, "mean_charge": -1.32, "in_the_perfect_crystal": -1.53}]}, "−3": {"guest": 1.23, "atom_that_it_replaces": 3.32, "nearest_neighbours": [{"element": "O", "count": 3, "mean_charge": -1.31, "in_the_perfect_crystal": -1.53}]}}}, "second_code": {"method": "Our DFT code repeated the stable states in r²SCAN as single points on VASP's structures and spins, with its own PAW files and its own energies of the elements. It then searched each for a lower electronic state, with the spin free and the atoms held. The structures, the band edges, any change in a larger supercell and any hydrogen-like estimate are taken from the first calculation, so those aren't checked. For a localised carrier only the closed shell at its structure was repeated, since its energy is taken from that.", "levels_above_valence_band": {"(0/−1)": {"VASP_eV": 1.2, "dft_eV": 1.19, "difference_as_percent_of_the_gap": -0.1}}, "formation_energy_from_the_elements_in_mid_gap": {"VASP_eV": 3.65, "dft_eV": 3.66, "difference_as_percent": 0.2}, "search_by_charge": {"+3": "It found no state more than 0.05 eV lower.", "−1": "It found no state more than 0.05 eV lower.", "−3": "It found no state more than 0.05 eV lower."}}}, "HSE06": {"method": {"name": "HSE06 supercell at one k-point, with the atoms relaxed from where r²SCAN left them after a search in PBEsol, and from its own state with a further hole, and from the structures that were supplied afterwards, and corrected for its size, with r²SCAN's changes of energy in a larger supercell of 252 atoms", "program": "Our DFT code, after the semilocal runs in VASP 6.6.1, with our own scripts for the search, the relaxations and the size correction", "known_error": "As it's run here, 22 levels of single acceptors were 0.12 eV from measured ones on average, or 29% of their mean depth. It gave no value for 2 more, which may be the harder ones. The tests of the method as it's run here weren't blind: the calculation, and our rules for which values count, were refined after results on those cases had been seen, though nothing was fitted to them. It usually binds a localised hole less deeply than the study in r²SCAN does."}, "values": {"host_band_gap_eV": 7.25, "stable_charges": null, "transition_levels": [{"charges": "+3/-1", "above_valence_band_eV": null, "below_conduction_band_eV": null}, {"charges": "-1/-3", "above_valence_band_eV": null, "below_conduction_band_eV": null}]}}, "DD-RSH-CAM": {"method": {"name": "DD-RSH-CAM supercell at one k-point, with the atoms relaxed from where r²SCAN left them after a search in PBEsol, and from its own state with a further hole, and from the structures that were supplied afterwards, and corrected for its size, with r²SCAN's changes of energy in a larger supercell of 252 atoms", "program": "Our DFT code, after the semilocal runs in VASP 6.6.1, with our own scripts for the search, the relaxations and the size correction", "known_error": "As it's run here, 20 levels of single acceptors were 0.53 eV from measured ones on average, or 122% of their mean depth, and mostly too deep. We count that as a miss. It gave no value for 4 more, which may be the harder ones. The tests of the method as it's run here weren't blind: the calculation, and our rules for which values count, were refined after results on those cases had been seen, though nothing was fitted to them. Localised holes have come out over 1 eV too deep, which for Li in MgO is over 150% of the measured depth."}, "values": {"host_band_gap_eV": 8.89, "stable_charges": null, "transition_levels": [{"charges": "+3/-1", "above_valence_band_eV": null, "below_conduction_band_eV": null}, {"charges": "-1/-3", "above_valence_band_eV": null, "below_conduction_band_eV": null}]}}}, "agreement": "This defect has settled charges or levels only in r²SCAN, so no other functional confirms them.", "formation_energy_from_the_elements_in_mid_gap": {"about": "The guest comes from its element at 0 K, and any atom that it replaces returns to its own, so no compound limits their chemical potentials. The Fermi level is in the middle of HSE06's gap, and each method has its own lowest charge there. The elements have r²SCAN's structures and magnetic orders in each method, but for weak moments and moves worth under 0.05 eV, and any change that r²SCAN found in a larger supercell is added in each, unless the notes on HSE06 say otherwise. Unless it's noted otherwise, the r²SCAN and rev-vdW-DF2 values are VASP's, shifted by our DFT code's difference from it on single points in r²SCAN. The HSE06 value comes from the same code and supercells as its levels, with no dispersion forces. The rev-vdW-DF2 value comes from single points in VASP on r²SCAN's structures and spins, at each charge within 0.5 eV of the lowest in r²SCAN. HSE06's and rev-vdW-DF2's formation energies haven't been checked against measurements.", "r²SCAN": {"program": "VASP, shifted towards our DFT code", "charge": -1, "energy_eV": 3.66}, "HSE06": {"program": "our DFT code", "charge": -1, "energy_eV": 3.71, "by_charge_with_fermi_level_at_valence_band_top_eV": {"−1": 7.34}}, "rev-vdW-DF2": {"program": "VASP, shifted towards our DFT code", "charge": -1, "energy_eV": 3.67}, "agreement": {"on_the_sign": "they agree", "spread_eV": 0.05, "spread_as_percent_of_the_mean_size": 1}}, "explaining_quantities": {"about": "These are for the first supercell, and the charges that came out stable, except those whose energy is only an estimate. Each functional relaxes from the last one's structure, and stops once it's predicted to gain under 8 meV more (16 in r²SCAN, after its first step), so distances may be a few hundredths of an Å off its own minimum, or still the last one's. One k-point can split bonds that should be equal, by as much as 6% for a soft centre in a narrow gap, and so a splitting of that size doesn't show a real distortion. A guest's move off its site may be false too. Orbitals are Kohn–Sham ones at the supercell's one k-point, which misses the band edges, and count from that functional's own valence-band top with no correction for the cell's charge, so they aren't transition levels. The nearest atoms needn't all be bonded.", "host_band_edges_on_r²SCAN's_structure_with_the_mean_potentials_aligned": {"r²SCAN": {"valence_band_top_eV": 0.0, "conduction_band_bottom_eV": 5.95}, "HSE06": {"valence_band_top_eV": -0.82, "conduction_band_bottom_eV": 6.43}}, "host_static_permittivity_in_r²SCAN_principal_values": [11.6, 11.6, 11.6], "r²SCAN": {"moments_and_shares": "within VASP's atomic spheres", "nearest_atoms_of_the_replaced_atom_Å": {"O": [1.63, 1.63, 1.63, 1.63]}, "by_charge": {"+3": {"nearest_atoms_Å": {"O": [1.77, 1.77, 1.91, 1.92]}, "guest_off_its_site_Å": 1.74, "largest_move_of_a_host_atom_Å": 1.28, "the_cell's_moment_μB": 2, "moment_on_the_guest_μB": 0.0, "highest_filled_orbital": {"eV": -0.06, "percent_on_the_guest": 0}, "lowest_empty_orbital": {"eV": 0.82, "percent_on_the_guest": 0}}, "0": {"nearest_atoms_Å": {"O": [1.76, 1.77, 1.78, 1.87]}, "guest_off_its_site_Å": 0.17, "largest_move_of_a_host_atom_Å": 0.24, "percent_of_the_trapped_carrier_on_the_guest": 2}, "-1": {"nearest_atoms_Å": {"O": [1.79, 1.79, 1.79, 1.79]}, "guest_off_its_site_Å": 0.0, "largest_move_of_a_host_atom_Å": 0.19, "the_cell's_moment_μB": 0, "highest_filled_orbital": {"eV": 0.02, "percent_on_the_guest": 0}, "lowest_empty_orbital": {"eV": 5.97, "percent_on_the_guest": 0}}, "-3": {"nearest_atoms_Å": {"O": [1.81, 1.88, 1.88], "Si": [2.36]}, "guest_off_its_site_Å": 0.93, "largest_move_of_a_host_atom_Å": 0.34, "the_cell's_moment_μB": 0, "highest_filled_orbital": {"eV": 3.68, "percent_on_the_guest": 32}, "lowest_empty_orbital": {"eV": 6.0, "percent_on_the_guest": 0}}}}, "HSE06": {"moments_and_shares": "Hirshfeld's and Voronoi's, in our DFT code", "nearest_atoms_of_the_replaced_atom_Å": {"O": [1.62, 1.62, 1.62, 1.62]}, "by_charge": {"+3": {"is_settled": false, "nearest_atoms_Å": {"O": [1.76, 1.76, 1.9, 1.9]}, "guest_off_its_site_Å": 1.75, "largest_move_of_a_host_atom_Å": 1.22, "the_cell's_moment_μB": 2, "moment_on_the_guest_μB": 0.01, "highest_filled_orbital": {"eV": -0.04, "percent_on_the_guest": 0}, "lowest_empty_orbital": {"eV": 2.57, "percent_on_the_guest": 0}}, "-1": {"is_settled": false, "nearest_atoms_Å": {"O": [1.79, 1.79, 1.79, 1.79]}, "guest_off_its_site_Å": 0.0, "largest_move_of_a_host_atom_Å": 0.19, "the_cell's_moment_μB": 0, "highest_filled_orbital": {"eV": 0.03, "percent_on_the_guest": 0}, "lowest_empty_orbital": {"eV": 7.26, "percent_on_the_guest": 0}}, "-3": {"is_settled": false, "nearest_atoms_Å": {"O": [1.8, 1.87, 1.87], "Si": [2.36]}, "guest_off_its_site_Å": 0.94, "largest_move_of_a_host_atom_Å": 0.34, "the_cell's_moment_μB": 0, "highest_filled_orbital": {"eV": 4.1, "percent_on_the_guest": 27}, "lowest_empty_orbital": {"eV": 7.27, "percent_on_the_guest": 0}}}}, "DD-RSH-CAM": {"moments_and_shares": "Hirshfeld's and Voronoi's, in our DFT code", "nearest_atoms_of_the_replaced_atom_Å": {"O": [1.61, 1.61, 1.61, 1.61]}, "by_charge": {"+3": {"is_settled": false, "nearest_atoms_Å": {"O": [1.76, 1.76, 1.89, 1.89]}, "guest_off_its_site_Å": 1.76, "largest_move_of_a_host_atom_Å": 1.29, "the_cell's_moment_μB": 2, "moment_on_the_guest_μB": 0.01, "highest_filled_orbital": {"eV": -0.03, "percent_on_the_guest": 0}, "lowest_empty_orbital": {"eV": 4.83, "percent_on_the_guest": 0}}, "-1": {"is_settled": false, "nearest_atoms_Å": {"O": [1.79, 1.79, 1.79, 1.79]}, "guest_off_its_site_Å": 0.0, "largest_move_of_a_host_atom_Å": 0.19, "the_cell's_moment_μB": 0, "highest_filled_orbital": {"eV": 0.03, "percent_on_the_guest": 0}, "lowest_empty_orbital": {"eV": 8.9, "percent_on_the_guest": 0}}, "-3": {"is_settled": false, "nearest_atoms_Å": {"O": [1.8, 1.86, 1.86], "Si": [2.36]}, "guest_off_its_site_Å": 0.93, "largest_move_of_a_host_atom_Å": 0.34, "the_cell's_moment_μB": 0, "highest_filled_orbital": {"eV": 4.6, "percent_on_the_guest": 28}, "lowest_empty_orbital": {"eV": 8.91, "percent_on_the_guest": 0}}}}}, "structure": {"host": {"relaxed_in": "r²SCAN", "relaxed_by": "our DFT code", "origin_choice": 2, "cell": {"a": 6.581, "c": 5.971}, "sites": [["Hf", "4a", 0, 0.75, 0.125], ["Si", "4b", 0, 0.25, 0.375], ["O", "16h", 0, 0.0654, 0.1948]], "starting_structure": "a measured one from the Crystallography Open Database"}, "defect_in_r²SCAN": {"supercell_vectors_Å": [[6.581, -6.581, 5.971], [6.581, 6.581, 5.971], [-6.581, -6.581, 5.971]], "the_16_nearest_atoms_from_the_guest_by_charge_Å": {"+3": [["O", -1.23, 0.05, -1.27], ["O", 0.03, -1.24, 1.27], ["O", 0.0, 1.86, 0.45], ["O", 1.86, -0.03, -0.47], ["Si", -1.3, 2.05, 1.5], ["O", -2.06, -1.98, 0.09], ["Si", 2.06, -1.32, -1.52], ["O", 2.11, 0.81, 1.87], ["O", -1.33, 0.78, 2.5], ["O", 0.83, 2.09, -1.9], ["O", 0.8, -1.34, -2.53], ["O", -1.45, -2.45, -0.87], ["Hf", -1.31, 2.11, -1.65], ["Hf", 2.13, -1.33, 1.62], ["Hf", 2.18, 2.16, -0.02], ["O", -2.44, 2.09, 0.36]], "0": [["O", 0.0, 1.13, -1.35], ["O", -1.29, -0.17, 1.21], ["O", 1.29, -0.17, 1.21], ["O", 0.0, -1.43, -1.22], ["Hf", 0.0, -0.17, 2.96], ["Hf", 0.0, -0.11, -3.11], ["O", 0.0, 1.92, 2.54], ["O", -2.05, -0.21, -2.6], ["O", 2.05, -0.21, -2.6], ["O", 1.22, 3.1, 0.36], ["O", -1.22, 3.1, 0.36], ["O", 0.0, -2.25, 2.54], ["Si", 0.0, 3.12, 1.44], ["O", -3.26, 1.05, -0.46], ["O", 3.26, 1.05, -0.46], ["Hf", 0.0, 3.14, -1.59]], "-1": [["O", 1.28, -0.01, 1.25], ["O", 0.0, -1.29, -1.25], ["O", -1.28, 0.0, 1.25], ["O", 0.0, 1.28, -1.25], ["Hf", 0.0, 0.0, -2.99], ["Hf", 0.0, 0.0, 2.99], ["O", 0.0, 2.09, 2.59], ["O", 2.09, 0.0, -2.59], ["O", -2.09, 0.0, -2.59], ["O", 0.0, -2.09, 2.6], ["O", 3.27, 1.22, -0.42], ["O", 1.22, 3.27, 0.42], ["O", -1.22, 3.27, 0.42], ["O", -3.27, 1.21, -0.41], ["O", 1.22, -3.27, 0.42], ["O", -3.27, -1.22, -0.42]], "-3": [["O", -0.47, 0.0, 1.75], ["O", 1.02, -1.29, -0.92], ["O", 1.02, 1.28, -0.92], ["Si", -2.12, 0.0, -1.03], ["O", 2.06, 0.0, 1.56], ["O", -1.19, 0.0, -2.46], ["Hf", 0.94, 0.0, -2.68], ["O", -2.63, -1.27, -0.02], ["O", -2.63, 1.26, -0.02], ["Hf", -2.48, 0.0, 1.92], ["O", -0.36, 3.22, 0.76], ["O", -0.36, -3.22, 0.76], ["Hf", 0.89, 0.0, 3.27], ["Hf", 0.88, 3.23, -1.19], ["Hf", 0.88, -3.23, -1.19], ["O", 0.86, 2.11, 2.95]]}}}, "notes": {"on all the methods": ["Charges from +3 to −3 were calculated, in a supercell of 96 atoms whose images lie 11.1 Å apart. There, at one mean-value k-point, away from Γ, VASP relaxed 38 defect structures with PBEsol, and then, with r²SCAN, the best at each charge that the defect held. A relaxation stops, often at its first step in the second functional, once it is predicted to gain under 4 meV more in the first or 8 meV in the second (16 after its first step), and that gain is counted. One that runs out of steps may have up to 50 meV left. The size correction (after Kumagai and Oba) uses a static permittivity of 11.6. Of the structures in PBEsol, 16 began from random distortions, at charges of −1 and −3, and five of these came to no usable end. Where PBEsol left other forms near the best there, the lowest few were relaxed in r²SCAN too. Last, three in PBEsol began from the best structure of a nearby charge. That stage found no clearly lower state that is counted. After all that, three more structures were supplied, since other runs of ours suggested a lower state or a further stable charge. At +3, +2 and +1 there were three that we had reached by relaxations, at this charge or others, from a structure that our searches by DFT had found for another guest in this crystal. Each was relaxed in r²SCAN in the first supercell and, if it was sound there, in the larger one, which decides. That lowered r²SCAN's own state by 0.14 eV at +1. At +3 and +2 it gave the only state that the defect holds by itself in r²SCAN. This study's search in PBEsol hadn't reached +3 and +2.", "Only the nearest neighbours are listed, so longer bonds may be left out.", "Every value leaves out spin–orbit coupling, which in r²SCAN hardly changes the host's gap.", "The host was relaxed with its symmetry kept. On a coarser k-mesh that both codes took, VASP's gap with the supercell's PAW files differs from our DFT code's in HSE06 by −0.108 eV (−1.5%), and in DD-RSH-CAM by −0.195 eV (−2.2%). The conduction-band bottom is set by our DFT code's gap, so depths below it from VASP's cells would change by as much against VASP's own.", "DD-RSH-CAM's share of exact exchange comes from the electronic permittivity in r²SCAN, and wasn't made self-consistent. Fitted to the screening in the random-phase approximation on r²SCAN's bands, its inverse range is 1.49 Å⁻¹.", "The search can still miss a lower structure. In 91 settled defects of a random sample, twelve further random starting structures at each charge that they held lowered the least energy at some Fermi level by over 0.1 eV in 11, in r²SCAN's first supercell. The median of those falls was 0.4 eV (17% of the gap), and the largest 1.9 eV. Counting unstable charges too, 27 of 424 states fell by over 0.1 eV. This record's values include no such further random structures.", "To scale any error here, 0.1 eV is 1.4% of this crystal's gap in HSE06. The tests and other runs of ours that the methods' notes cite mostly used earlier builds of the programs."], "on r²SCAN": ["Aligned by the mean electrostatic potential, HSE06's valence-band top lies 0.82 eV below r²SCAN's, and its conduction-band bottom 0.48 eV above r²SCAN's, whose gap is 5.95 eV with the supercell's settings. Unless it is said below, a deep level stays put while those edges move, so its depth changes by that edge's shift.", "With r²SCAN, VASP also relaxed the states that are stable or nearly so in a larger supercell, of 252 atoms whose images lie 14.5 Å apart, and corrected them likewise. That changed their energies by +0.10 eV at +3, +0.01 eV at +2, −0.06 eV at +1, −0.04 eV at 0 with the hole trapped, 0.00 eV at −1 and −0.05 eV at −3. The results include those changes, while the structures and the relaxation that follows a capture are the first cell's. Any other charge takes the change of the nearest one that was repeated without a trapped carrier. Counting from the valence-band top, the first cell alone gave (+3/0) at 0.80 eV; (0/−1) at 1.15 eV; (−1/−3) unsettled at 6.98 eV.", "The level (+3/0) isn't settled, since if the localised hole comes out too deep, it comes out too near the valence band. The crossing (+3/−1) doesn't depend on that, and lies 0.87 eV above the valence-band top. At the level (0/−1) the hole is localised on a single O (one with 1 Ga and 2 Hf neighbours). Its energy is taken from the orbital that it empties, in the distorted cell with that orbital filled, since r²SCAN would spread it out, and moves with the valence-band top from r²SCAN to HSE06. The level (−1/−3) is where those two charges cross, but the charge −2 may be stable between them, since its hole might trap itself in so polar a crystal, and no distortion that would trap it was calculated. The charge of −1 may not be stable at all, since the state at a charge of −2 may lie lower.", "At a charge of −1, it has 4 O at 1.79 Å, where Si had 4 O at 1.62 Å. At a charge of −3, it has 3 O at 1.81 to 1.88 Å, where Si had 4 O at 1.62 Å (of which 1 O is now 2.59 Å away), and lies 0.9 Å off the site. At a charge of +3, with two unpaired electrons and 87% of the atoms' spin on two O, it has 4 O at 1.77 to 1.92 Å, where Si had 4 O at 1.62 Å (of which 2 O are now 2.86 to 2.98 Å away), and lies 1.7 Å off the site, and one O atom has moved 1.3 Å off its site, and two O have formed a bond of 1.23 Å. At a charge of 0 the defect has the localised hole. 78% of its orbital is on one O. The O's bond to Ga, of 1.79 Å, lengthens by 0.08 Å, and its 2 bonds to Hf, of 2.01 to 2.16 Å, lengthen by 0.16 Å.", "At a charge of 0 the defect can capture an electron from the conduction-band bottom, which frees 6.05 eV. The atoms then move, by 2.9 amu^½ Å in mass-weighted distance, and give 1.23 eV to phonons, so the emission peaks at 4.82 eV. Of that relaxation, 0.37 eV is the correction for the cell's size, mostly for the ions' polarisation beyond it. The motion and its forces are only those within the cell. By the forces that set off that motion, the phonons' mean energy is 54 meV, and so the Huang–Rhys factor is 23. That makes the band 0.61 eV wide at half its height in the cold, and 0.69 eV at 300 K. The two states' parabolas cross 4.7 eV up, which is the classical barrier to capture without light. Any error in HSE06's gap passes into these energies. Stiff modes rule the phonons' mean energy, so the Huang–Rhys factor is a lower bound. The electron is taken from its band's edge, though by this method it first traps itself in this crystal, by 0.55 eV, which would lower the zero-phonon line by as much. In our tests of an earlier version of this method in GaN, emission peaks were 0.15 to 0.9 eV too low, or 4 to 26% of its gap.", "The study stops at a charge of +3, though the defect may have more electrons to lose. So a level may be missing, and the formation energy too high where the Fermi level is low.", "These further numbers aren't settled. With a calculated band mass of 2.3 free-electron masses, a hydrogen-like model would bind the hole at a charge of −2 by roughly 2 eV, though it doesn't hold for so tight an orbit.", "By this method a hole also traps itself in the perfect crystal, by 0.36 eV, so no more than the rest of its depth binds it to the defect.", "These numbers aren't settled, and are only for information. Counted from the valence-band top, the runs put the level (+3/0) at 0.76 eV.", "With the Fermi level at the valence-band top, the formation energy is 3.20 eV at a charge of +1. By these runs that charge is never stable.", "O₂ is taken as no richer than at 1000 K and 1 bar, and all else is at 0 K. With the Fermi level less than 3.49 eV below the conduction-band bottom its energy is below zero, so it would form until it had pushed the Fermi level back.", "The level (−1/−3) lies inside r²SCAN's own conduction band, and would leave the gap if it moved with that edge to HSE06's. By this method, the last electron at a charge of −3 is bound hardly more deeply, if at all, than one that traps itself in the perfect crystal, which gains 0.55 eV with its self-interaction avoided. So it may belong or pass to the host, and that charge may not be stable. HSE06 often makes so wide a gap too narrow, by a few tenths of an eV or, in the widest, by over 2 eV, so levels may lie further from one edge or both than is given, and one just inside the true gap may be missed. The edges' error also passes into the formation energies of charged states, and of those with a shallow or localised carrier.", "At a charge of +3, some of the holes are in a bond between the host's own O atoms. In r²SCAN the lowest such bond that we found in the perfect crystal, calculated likewise, has its own level (+2/0) 0.18 eV below the valence-band top.", "The chemical potentials rest on energies at 0 K in r²SCAN, by our DFT code, of the elements, the host and any competing phases, each relaxed within its symmetry and searched for lower magnetic states in small cells. Those phases were picked from lists of known and predicted crystals by earlier calculations and learned potentials' estimates, so one may have been missed. Unmeasured cells that seem to be only the host with a little of the guest weren't counted.", "Between the charges +3 and −1 this Ga's Bader charge changes by only 0.04 e, so the carriers that make that difference probably lie mostly on the host's atoms."], "on HSE06": ["Our DFT code then relaxed the perfect cell and eight of the defect's structures in HSE06, on the same lattice. The perfect cell's atoms moved by up to 0.01 Å, which gained 0.07 eV, and the defect's structures were given the same moves beforehand. The valence-band top and the gap of 7.24 eV are HSE06's by our DFT code for the crystal's own cell, whose atoms were relaxed likewise, but on a k-mesh and with its symmetry kept. That hardly changed the gap.", "At each structure's end our DFT code searched for a lower electronic state, with the net spin free. The atoms were held in that search, so it can miss a state that is lower only once they have moved. For the states that count it found none more than 0.03 eV lower.", "At a charge of +1 the defect was also relaxed from this hybrid's state at a charge of 0, with a further hole put on another O nearby, which gave the state that counts, whose gain on relaxing is from there. It takes the larger supercell's change at 0, whatever is said of its own charge. Last, this hybrid relaxed the defect straight from each supplied structure. At +3 and +2 that gave the state that counts, whose gain on relaxing is from there. At +1 that gave no clearly lower state that is counted.", "With r²SCAN, VASP also relaxed the states that are stable or nearly so in a larger supercell, of 252 atoms whose images lie 14.5 Å apart, and corrected them likewise. That changed their energies by +0.10 eV at +3, +0.01 eV at +2, −0.06 eV at +1, −0.04 eV at 0, 0.00 eV at −1 and −0.05 eV at −3. HSE06 wasn't run in that cell, and its energies at those charges are given the same changes. Any other charge takes the change of the nearest one that was repeated without a trapped carrier. Where its own hole is spread and not trapped, that state takes the change of the one without it.", "As the Fermi level rises through the gap, the defect's charge seems to go from +3 to −1, then −3. (+3/−1) isn't settled, and came out 1.00 eV above the valence-band top and 6.25 eV below the conduction-band bottom. It takes more than one electron at once (negative U), and there the charge +2 lies 0.11 eV higher, +1 lies 0.91 eV higher and 0 lies 0.24 eV higher. (−1/−3) isn't settled: at a charge of −2, its hole might trap itself in so polar a crystal, and no distortion that would trap it was calculated. Whatever that state's energy, the charges −1 and −3 cross 7.10 eV above the valence-band top and 0.15 eV below the conduction-band bottom. The charge of −1 may not be stable at all, since the state at a charge of −2 may lie lower.", "Counting from the valence-band top, the study from r²SCAN's energies, in the same gap, has (+3/0) unsettled at 0.76 eV; (0/−1) at 1.19 eV; (−1/−3) unsettled at 6.95 eV. That study's energy at a charge of 0 isn't plain r²SCAN's, whose self-interaction tends to spread a carrier. The trapped hole's energy is taken from its orbital, as calculated in the same structure without that carrier.", "At a charge of −1, it has 4 O at 1.79 Å, where Si had 4 O at 1.62 Å. At a charge of −3, it has 3 O at 1.80 to 1.87 Å, where Si had 4 O at 1.62 Å (of which 1 O is now 2.60 Å away), and lies 0.9 Å off the site. At a charge of +3, with two unpaired electrons and 91% of the atoms' spin on two O, it has 4 O at 1.76 to 1.90 Å, where Si had 4 O at 1.62 Å (of which 2 O are now 2.88 to 2.95 Å away), and lies 1.7 Å off the site, and one O atom has moved 1.2 Å off its site, and two O have formed a bond of 1.19 Å.", "The defect's own relaxation in HSE06 gained 0.08 eV at +3, 0.04 eV at +2, 0.81 eV at +1, 0.01 eV at 0, 0.02 eV at −1 and 0.02 eV at −3. With self-interaction taken out, the study in r²SCAN traps a hole 1.19 eV from the valence-band top, at a charge of 0. Methods can differ by half an eV or more on such a carrier, even on one structure.", "The following capture's numbers are only for information, and aren't settled, since one of its two states isn't counted as stable. At a charge of 0 the defect can capture an electron from the conduction-band bottom, which frees 6.48 eV. The atoms then move, by 2.9 amu^½ Å in mass-weighted distance, and give 1.30 eV to phonons, so the emission peaks at 5.18 eV. Of that relaxation, 0.36 eV is the correction for the cell's size, mostly for the ions' polarisation beyond it. The motion and its forces are only those within the cell. By the forces that set off that motion, the phonons' mean energy is 54 meV, and so the Huang–Rhys factor is 24. That makes the band 0.62 eV wide at half its height in the cold, and 0.71 eV at 300 K. The two states' parabolas cross 5.1 eV up, which is the classical barrier to capture without light. Any error in HSE06's gap passes into these energies. This capture is at the level (0/−1), 0.76 eV above the valence-band top and 6.48 eV below the conduction-band bottom. That isn't among the levels above, since the state at a charge of 0 misses being stable by 0.24 eV where it comes nearest. In that state, with one unpaired electron and 80% of the atoms' spin on one O, it has 4 O at 1.75 to 1.89 Å, where Si had 4 O at 1.62 Å.", "The study stops at a charge of +3, though the defect may have more electrons to lose. So a level may be missing where the Fermi level is low.", "HSE06 often makes so wide a gap too narrow, by a few tenths of an eV or, in the widest, by over 2 eV, so levels may lie further from one edge or both than is given, and one just inside the true gap may be missed.", "The search can miss holes that are trapped on separate anions, and the hybrid was given a further start for them only where its notes say so, on one choice of atoms. So a state with several holes may lie lower than any here, by some tenths of an eV or more, which would move or add levels on the valence band's side.", "At a charge of +3, some of the holes are in a bond between the host's own O atoms. In HSE06 the lowest such bond that we found in the perfect crystal, calculated likewise, has its own level (+2/0) 0.07 eV below the valence-band top.", "A further hole began with its spin parallel to the others. "], "on DD-RSH-CAM": ["Our DFT code then relaxed the perfect cell and eight of the defect's structures in DD-RSH-CAM, on the same lattice. The perfect cell's atoms moved by up to 0.01 Å, which gained 0.30 eV, and the defect's structures were given the same moves beforehand. The valence-band top and the gap of 8.89 eV are DD-RSH-CAM's by our DFT code for the crystal's own cell, whose atoms were relaxed likewise, but on a k-mesh and with its symmetry kept. That narrowed the gap by 0.03 eV. DD-RSH-CAM's share of exact exchange falls from 100% at short range to 27% at long range, which is the inverse of the crystal's electronic permittivity, and is half way between at 0.3 Å. Where a band edge is made of d levels whose shell isn't full, DD-RSH-CAM's gap can be far too wide: by 1 to 3 eV in the monoxides from MnO to NiO (Liu et al., 2020, J. Phys.: Condens. Matter 32, 015502). In our tests it is 0.7 eV too wide in TiO₂, whose shell is empty, and in LiCoO₂, whose cobalt has no moment, it is 6.5 eV where HSE06 gives 4.2.", "At each structure's end our DFT code searched for a lower electronic state, with the net spin free. The atoms were held in that search, so it can miss a state that is lower only once they have moved. For the states that count it found none more than 0.03 eV lower.", "At a charge of +1 the defect was also relaxed from this hybrid's state at a charge of 0, with a further hole put on another O nearby, which gave the state that counts, whose gain on relaxing is from there. It takes the larger supercell's change at 0, whatever is said of its own charge. Last, this hybrid relaxed the defect straight from each supplied structure. At +3 and +2 that gave the state that counts, whose gain on relaxing is from there. At +1 that gave no clearly lower state that is counted.", "With r²SCAN, VASP also relaxed the states that are stable or nearly so in a larger supercell, of 252 atoms whose images lie 14.5 Å apart, and corrected them likewise. That changed their energies by +0.10 eV at +3, +0.01 eV at +2, −0.06 eV at +1, −0.04 eV at 0, 0.00 eV at −1 and −0.05 eV at −3. DD-RSH-CAM wasn't run in that cell, and its energies at those charges are given the same changes. Any other charge takes the change of the nearest one that was repeated without a trapped carrier. Where its own hole is spread and not trapped, that state takes the change of the one without it.", "As the Fermi level rises through the gap, the defect's charge seems to go from +3 to −1, then −3. (+3/−1) isn't settled, and came out 2.09 eV above the valence-band top and 6.80 eV below the conduction-band bottom. It takes more than one electron at once (negative U), and there the charge +2 lies 0.11 eV higher, +1 lies 0.60 eV higher and 0 lies 0.06 eV higher. (−1/−3) isn't settled: at a charge of −2, its hole might trap itself in so polar a crystal, and no distortion that would trap it was calculated. Whatever that state's energy, the charges −1 and −3 cross 8.35 eV above the valence-band top and 0.55 eV below the conduction-band bottom. The charge of −1 may not be stable at all, since the state at a charge of −2 may lie lower.", "Counting from the valence-band top, the study from r²SCAN's energies, in HSE06's gap of 7.2 eV, has (+3/0) unsettled at 0.76 eV; (0/−1) at 1.19 eV; (−1/−3) unsettled at 6.95 eV. That puts (0/−1) 6.05 eV below HSE06's conduction-band bottom. That study's energy at a charge of 0 isn't plain r²SCAN's, whose self-interaction tends to spread a carrier. The trapped hole's energy is taken from its orbital, as calculated in the same structure without that carrier.", "At a charge of −1, it has 4 O at 1.79 Å, where Si had 4 O at 1.61 Å. At a charge of −3, it has 3 O at 1.80 to 1.86 Å, where Si had 4 O at 1.61 Å (of which 1 O is now 2.61 Å away), and lies 0.9 Å off the site. At a charge of +3, with two unpaired electrons and 94% of the atoms' spin on two O, it has 4 O at 1.76 to 1.89 Å, where Si had 4 O at 1.61 Å (of which 2 O are now 2.88 to 2.96 Å away), and lies 1.8 Å off the site, and one O atom has moved 1.3 Å off its site, and two O have formed a bond of 1.17 Å.", "The defect's own relaxation in DD-RSH-CAM gained 0.15 eV at +3, 0.09 eV at +2, 0.69 eV at +1, 0.03 eV at 0, 0.01 eV at −1 and 0.04 eV at −3. With self-interaction taken out, the study in r²SCAN traps a hole 1.19 eV from the valence-band top, at a charge of 0. Methods can differ by half an eV or more on such a carrier, even on one structure.", "The following capture's numbers are only for information, and aren't settled, since one of its two states isn't counted as stable. At a charge of 0 the defect can capture an electron from the conduction-band bottom, which frees 6.86 eV. The atoms then move, by 3.3 amu^½ Å in mass-weighted distance, and give 1.55 eV to phonons, so the emission peaks at 5.31 eV. Of that relaxation, 0.37 eV is the correction for the cell's size, mostly for the ions' polarisation beyond it. The motion and its forces are only those within the cell. By the forces that set off that motion, the phonons' mean energy is 53 meV, and so the Huang–Rhys factor is 29. That makes the band 0.67 eV wide at half its height in the cold, and 0.77 eV at 300 K. The two states' parabolas cross 4.5 eV up, which is the classical barrier to capture without light. Any error in DD-RSH-CAM's gap passes into these energies. This capture is at the level (0/−1), 2.03 eV above the valence-band top and 6.86 eV below the conduction-band bottom. That isn't among the levels above, since the state at a charge of 0 misses being stable by 0.06 eV where it comes nearest. In that state, with one unpaired electron and 88% of the atoms' spin on one O, it has 4 O at 1.75 to 1.91 Å, where Si had 4 O at 1.61 Å.", "The study stops at a charge of +3, though the defect may have more electrons to lose. So a level may be missing where the Fermi level is low.", "The search can miss holes that are trapped on separate anions, and the hybrid was given a further start for them only where its notes say so, on one choice of atoms. So a state with several holes may lie lower than any here, by some tenths of an eV or more, which would move or add levels on the valence band's side.", "At a charge of +3, some of the holes are in a bond between the host's own O atoms. In DD-RSH-CAM the lowest such bond that we found in the perfect crystal, calculated likewise, has its own level (+2/0) 0.98 eV above the valence-band top.", "A further hole began with its spin parallel to the others. "]}, "run_times": ["HSE06 single point, with a search for lower states, in our DFT code, 2 runs (96 atoms): 440 to 1,810 s each on 8 vCPUs (Intel Xeon).", "HSE06 relaxation, with a search for lower states, in our DFT code, 6 runs (96 atoms): 587 to 2,736 s each on 8 vCPUs (AMD EPYC, Intel Xeon).", "HSE06 band edges of the host in our DFT code (12 atoms): 18 s on 16 vCPUs (AMD EPYC).", "HSE06 relaxation of the host's own cell in our DFT code (12 atoms): 39 s on 8 vCPUs (AMD EPYC).", "HSE06 band edges of the host in our DFT code (12 atoms): 88 s on 8 vCPUs (Intel Xeon).", "DD-RSH-CAM single point, with a search for lower states, in our DFT code, 2 runs (96 atoms): 693 to 2,568 s each on 8 vCPUs (Intel Xeon).", "DD-RSH-CAM relaxation, with a search for lower states, in our DFT code, 6 runs (96 atoms): 1,277 to 9,350 s each on 8 vCPUs (AMD EPYC, Intel Xeon).", "DD-RSH-CAM band edges of the host in our DFT code (12 atoms): 33 s on 16 vCPUs (AMD EPYC).", "DD-RSH-CAM relaxation of the host's own cell in our DFT code (12 atoms): 637 s on 8 vCPUs (Intel Xeon).", "DD-RSH-CAM band edges of the host in our DFT code (12 atoms): 148 s on 8 vCPUs (Intel Xeon).", "HSE06 relaxation, with a search for lower states, in our DFT code, 3 runs (96 atoms): 28 to 43 s each on one H100.", "DD-RSH-CAM relaxation, with a search for lower states, in our DFT code, 3 runs (96 atoms): 41 to 74 s each on one H100.", "HSE06 single point of a reference in our DFT code, 2 runs (2 to 4 atoms): 11 to 37 s each on 8 vCPUs (AMD EPYC).", "r²SCAN single point, with a search for lower states, in our DFT code, 5 runs (96 atoms): 97 to 235 s each on 8 vCPUs (Intel Xeon).", "r²SCAN single point of a reference in our DFT code, 2 runs (2 to 4 atoms): 3 to 4 s each on 8 vCPUs (AMD EPYC)."]}